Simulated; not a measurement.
{"formula": "Zn3Ni4Sb2O12", "space_group": "C2/c", "property": "magnetic ground state among collinear orders", "method": {"name": "r²SCAN+U (U = 2.4 eV on Ni)", "program": "dft", "known_error": "On oxides and halides with a U in our tests, it told rightly whether a magnet has a net moment or is an antiferromagnet in 158 of 184, missed measured ordered moments by 0.3 μB on average, and gave an order to 10 of 11 that really have none. Its competing phases and elements may have used any of our builds. Put on one zero, their energies agreed within 0.13 meV per atom in nine of ten, but about one magnetic run in fifty ended in another state."}, "notes": ["The moments are spins alone, and a site's is that within a sphere whose radius is about 0.4 of its atom's shortest bond.", "A label such as Ni1 counts that element's sites, in the structure's order.", "The values with spin–orbit coupling rest on a further run, with no atom moved and the spins started along c. All the others leave it out.", "In our tests on oxides of divalent Mn or Ni, the gap in r²SCAN with a U was mostly too narrow, by up to 1.8 eV."], "caution": "Some of these results are doubtful; see the notes after them.", "structure": {"cell": {"a": 8.542, "b": 8.547, "c": 13.334, "beta": 107.25}, "sites": [["Zn", "4e", 0, 0.8615, 0.25], ["Zn", "8f", 0.1568, 0.3587, 0.5759], ["Ni", "4a", 0, 0, 0], ["Ni", "4c", 0.25, 0.25, 0], ["Ni", "8f", 0.08, 0.2428, 0.1631], ["Sb", "8f", 0.1734, 0.4946, 0.3368], ["O", "8f", 0.0175, 0.2342, 0.0072], ["O", "8f", 0.0737, 0.4929, 0.1752], ["O", "8f", 0.0981, 0.0011, 0.1672], ["O", "8f", 0.1575, 0.2643, 0.328], ["O", "8f", 0.1762, 0.2743, 0.8362], ["O", "8f", 0.2471, 0.4975, 0.9909]], "relaxed_in": "r²SCAN+U (U = 2.4 eV on Ni)", "starting_structure": "a calculated one from the Materials Project"}, "values": {"magnetic_order": "antiferromagnetic", "kind_of_order_is_decided_in_this_method": true, "net_moment_μB_per_formula_unit": 0.0, "site_moments_μB": {"Ni1": [1.68, -1.68], "Ni2": [1.68, -1.68], "Ni3": [1.67, -1.67], "O1": [0.13, -0.13], "O2": [0.04, -0.04], "O3": [0.08, -0.08], "O5": [0.07, -0.07], "O6": [0.07, -0.07]}, "with_spin_orbit": {"sizes_of_spin_moments_μB": {"Ni": 1.68}}, "without_it_on_the_same_k_points": {"sizes_of_spin_moments_μB": {"Ni": 1.68}}, "list_of_orders": [{"order": "the ground state's order (spins opposed in none of the Ni1–Ni3 pairs at 2.94 Å, all of the Ni3–Ni3 pairs at 3.02 Å, all of the Ni1–Ni3 pairs at 5.17 Å and none at 5.20 Å)", "energy_meV_per_magnetic_atom": -1.3}, {"order": "spins opposed in half of the Ni1–Ni3 pairs at 2.94 Å, none of the Ni3–Ni3 pairs at 3.02 Å, half of the Ni1–Ni3 pairs at 5.17 Å and half at 5.20 Å", "energy_meV_per_magnetic_atom": -1.3}, {"order": "spins opposed in 1/4 of the Ni1–Ni3 pairs at 2.94 Å, half of the Ni3–Ni3 pairs at 3.02 Å, 3/4 of the Ni1–Ni3 pairs at 5.17 Å and 1/4 at 5.20 Å", "energy_meV_per_magnetic_atom": -0.1}, {"order": "parallel spins", "energy_meV_per_magnetic_atom": 0}, {"order": "spins opposed in all of the Ni1–Ni3 pairs at 2.94 Å, all of the Ni3–Ni3 pairs at 3.02 Å, none of the Ni1–Ni3 pairs at 5.17 Å and all at 5.20 Å", "energy_meV_per_magnetic_atom": 4.5}]}, "ground_state": {"method": "r²SCAN+U", "program": "dft", "energy_above_hull_meV_per_atom": 0}, "notes_on_the_results": {"notes": ["By their coarse meshes of k-points, the list's energies can be several meV off.", "Spins are parallel out to 2.95 Å, and opposed in all of the Ni3–Ni3 pairs at 3.02 Å and in none of the Ni1–Ni2 pairs at 3.02 Å. The spins form (001) layers 2.2 Å apart, three up and three down.", "This is the lowest state found from 51 collinear starts. The list's distances and energies, per Ni, are from rougher runs with fewer k-points, on the structure relaxed from parallel spins. With the full k-points, and relaxed only where that promised a gain, this state lies 1.3 meV per Ni below parallel spins. Relaxing this order promised next to no gain, so its structure is the one to which the parallel start relaxed. The list leaves out further states, from +1.1 up."]}}